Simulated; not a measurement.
{"formula": "K2LiSbI6", "space_group": "R3", "property": "Mössbauer parameters", "of": {"nucleus": "121Sb"}, "method": {"name": "r²SCAN+rVV10", "program": "dft", "known_error": "In our tests its isomer shifts missed 16 measured ones by 0.5 mm/s on average, and its quadrupole couplings missed 83 measured ones of various elements, three of them Sb's, by 10% in the median."}, "notes": ["The parameters are for atoms at rest. Velocities are for the γ ray of 37.13 keV. The coupling is eQVzz, for the ground level's tabulated quadrupole moment Q of −543 mb (Stone, IAEA, INDC(NDS)-0833, 2021).", "The isomer shift is against InSb, from the density at the nucleus by a straight line that is fitted to the measured shifts of 16 sites. In our tests that line put InSb itself at +0.47 mm/s, and not at zero. How well it ranks similar crystals hasn't been tested.", "Spin–orbit coupling is left out, which can move the gradients at and beside Sb and I. In our tests it moved some heavy elements' by next to nothing, and Bi's in Bi₂Se₃ by over half.", "The remaining notes are on the crystal's structure and ground state.", "The gap of a halide in r²SCAN+rVV10 is typically 25 to 35% too narrow, by our tests.", "With spin–orbit coupling a gap in r²SCAN+rVV10 is usually too narrow, so it needn't be nearer the real one than the gap without."], "caution": "The crystal's structure or ground state is in some doubt; see the notes after the results.", "values": {"sites": {"Sb": {"isomer_shift_mm_per_s": -8.53, "quadrupole_coupling_mm_per_s": -0.01, "Vzz_1e21_V_per_m2": 0.022, "asymmetry": 0, "Vzz_axis": "along c"}}}, "structure": {"cell": {"a": 8.283, "c": 19.975}, "sites": [["K", "3a", 0, 0, 0], ["K", "3a", 0, 0, 0.4915], ["Li", "3a", 0, 0, 0.2664], ["Sb", "3a", 0, 0, 0.7728], ["I", "9b", 0.0048, 0.5937, 0.5277], ["I", "9b", 0.0794, 0.3312, 0.3565]], "relaxed_in": "r²SCAN+rVV10", "starting_structure": "a calculated one from the Alexandria database"}, "ground_state": {"method": "r²SCAN+rVV10", "program": "dft", "energy_above_hull_meV_per_atom": 41, "magnetic_order": "none"}, "notes_on_the_results": {"notes": ["By Löwdin's projections, Sb's valence shell holds 1.97 s and 2.38 p electrons, of which the p orbital along the axis of Vzz holds 0.79 electrons, and the two across it 0.79 each on average. These counts move charge from anions to cations, so they compare only between sites with like neighbours, and to about 0.03 electron. In our tests an imbalance of under 0.2 electron followed the gradient poorly. In a few test crystals an s electron was worth about −19 mm/s of shift, and a p electron +1.", "The remaining notes are on the crystal's structure and ground state.", "The crystal's relaxation moved far from the starting structure."]}, "run_times": {"this_property": ["r²SCAN+rVV10 single point with electric field gradients (10 atoms, 98 k-points): 28 s on 4 vCPUs (Intel Xeon).", "r²SCAN+rVV10 single point (10 atoms, 98 k-points): 50 s on 4 vCPUs (Intel Xeon).", "Together these used 5.2 vCPU-minutes."]}}